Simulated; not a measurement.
{"material": "amorphous Ge₄₉Si₈Te₂₉Se₁₄", "family": "selector and phase-change alloys", "design": {"base": "Ge", "second": "Si", "second_percent": 8, "third": "Te", "third_percent": 29, "fourth": "Se", "fourth_percent": 14}, "nominal_atomic_percent": {"Ge": 49.0, "Se": 14.0, "Si": 8.0, "Te": 29.0}, "method": "A learned potential (a NEP) cooled 6 melts of about 100 atoms (starting temperature 1200 K) at 0.7 K/ps, under 0.3 GPa, and another, PET-MAD, annealed them. r²SCAN+rVV10 then relaxed each glass's atoms and volume at 0 K. The melts were cooled under a load, which was chosen to bring six trial glasses near their measured densities. So fast a quench leaves more disorder than a real glass has, and the composition may really crystallise or unmix. The cells were relaxed in r²SCAN+rVV10 at one k-point, without spin, first by VASP and then more tightly by our DFT code, which moved a cell's atoms by up to 0.09 Å. The density, the neighbours, the spectrum and HSE06's levels are our DFT code's, of the cells as it left them. The moduli, the formation energy and any dielectric constant are VASP's, of the cells as VASP had left them. A cell counts as relaxed if no force is over 0.15 eV/Å. A learned potential proposes how the ions follow a strain or a field, and directions in which it slides are pinned. That can leave one cell's modulus a fifth too high. The moduli are Voigt's averages, an upper bound. Neighbours are counted within 0.4 Å of the sum of their covalent radii but not across four-membered rings, and their means are over the atoms. The mean bond length averages each kind of bond's median. The formation energy is from the elements' crystals and molecules, whose runs had their own cutoff and k-meshes, with no correction. The electrons' responses are plain r²SCAN's. The spectrum is our DFT code's, of independent electrons on a 2×2×2 mesh, with the empty bands raised by HSE06's shift. Tauc's line is fitted where α is 100,000 to 400,000 per cm. The index is at 1550 nm, from that spectrum alone. The index leaves out the defects' absorption, below the Tauc gap or under 0.25 eV in r²SCAN. A nearly gapless cell's index can be a fifth from the others'. In plain r²SCAN the mean gap of the cells is 0.42 eV at Γ, but 0.22 eV on the spectrum's mesh, so a gap at Γ can overstate a cell's band gap.", "check_against_measurements": {"summary": "Against measurements on chalcogenide films and glasses, this method's mean error, and its root-mean-square error in a change, were: density 3% low and 4% (32 cases, and 1 with no value); Young's modulus 14% low and 20% (32 cases); index 7% high and 11% (18 cases); dielectric constant κ 4% high and 24% (8 cases, and 2 with no value); Tauc gap 22% low and 29% (27 cases). Over amorphous materials of all sorts, they were 1% high and 2% for 50 bond lengths, and 1% high and 13% for 53 coordination numbers. Between like materials the Tauc gap did no better than predicting no change. There were too few cases to judge dielectric constant κ. No formation energy or thermal conductivity was compared. The check didn't have our DFT code's relaxation, spectra and levels, so the errors with those are untested.", "properties": {"density": {"bar": "met", "least_change_taken_as_resolved": "10%"}, "Young's modulus": {"bar": "missed, with an error in a change of 20%, against a bar of 13% and 44% for predicting no change", "least_change_taken_as_resolved": "22%"}, "refractive index": {"bar": "missed, with an error in a change of 11%, against a bar of 3.5% and 22% for predicting no change", "least_change_taken_as_resolved": "13%"}, "mean bond length": {"bar": "missed, with an error in a change of 2.7% among films, against a bar of 2% and 22% for predicting no change", "least_change_taken_as_resolved": "4%"}, "mean coordination number": {"bar": "missed, with an error in a change of 13% (15% among films), against a bar of 10% and 69% for predicting no change", "least_change_taken_as_resolved": "17%"}}, "failed": {"Tauc gap, between like materials": "an error in a change of 29%, against a bar of 9% and 24% for predicting no change"}}, "density_g_per_cm3": {"mean": 5.068, "standard_error": 0.041, "cells": 6}, "youngs_modulus_gpa": null, "refractive_index": null, "tauc_gap_ev": {"mean": 0.551, "standard_error": 0.041, "cells": 6}, "mean_coordination": {"mean": 3.153, "standard_error": 0.008, "cells": 6}, "mean_bond_length_angstrom": {"mean": 2.548, "standard_error": 0.007, "cells": 6}, "formation_energy_ev_per_atom": {"mean": 0.021, "standard_error": 0.004, "cells": 6}, "reuss_lower_bound_on_youngs_modulus_gpa": null, "neighbours": {"Ge": {"Ge": {"number": 1.884, "median_distance_angstrom": 2.505}, "Se": {"number": 0.452, "median_distance_angstrom": 2.466}, "Si": {"number": 0.211, "median_distance_angstrom": 2.406}, "Te": {"number": 1.204, "median_distance_angstrom": 2.682}}, "Se": {"Ge": {"number": 1.583, "median_distance_angstrom": 2.466}, "Si": {"number": 0.655, "median_distance_angstrom": 2.301}}, "Si": {"Ge": {"number": 1.292, "median_distance_angstrom": 2.406}, "Se": {"number": 1.146, "median_distance_angstrom": 2.301}, "Si": {"number": 0.458, "median_distance_angstrom": 2.337}, "Te": {"number": 1.104, "median_distance_angstrom": 2.533}}, "Te": {"Ge": {"number": 2.034, "median_distance_angstrom": 2.682}, "Si": {"number": 0.305, "median_distance_angstrom": 2.533}}}, "spectrum": {"note": "Near and below the gap it includes the defect states that so fast a quench leaves. There one cell's transition can dominate, and so coarse a mesh can exaggerate it. Points that those lowest transitions dominate are left out.", "photon_energy_ev": [0.1, 1.1, 1.6, 2.1, 2.6, 3.1, 3.6], "epsilon_2": [0.0, 6.496, 8.777, 10.958, 12.673, 14.301, 14.882]}, "each_cells_hse06_gap_between_levels_at_gamma_ev": [0.609, 0.626, 0.586, 0.659, 0.739, 0.656], "hse06_shift_of_the_spectrum_ev": 0.287, "each_cells_refractive_index": [3.951, 4.108, 4.13, null, 4.382, 4.112], "notes_on_the_results": {"why_null": "Values of refractive_index and each_cells_refractive_index that aren't known to be sound are left out. Values of youngs_modulus_gpa and reuss_lower_bound_on_youngs_modulus_gpa that aren't known to be sound are left out.", "remarks": ["Cell 1 gave no response to a field. As VASP had left it, its ε∞ was very uneven or far too large, as a level in the gap can make it, and is left out.", "Cell 3 gave no response to a field. The electrons didn't reach self-consistency.", "Cell 4 gave no response to a field. As VASP had left it, its gap in r²SCAN is under 0.25 eV on the spectrum's finer mesh, which is too narrow for a finite field, and its response is left out.", "HSE06's highest filled and lowest empty levels at Γ may be a defect's.", "HSE06's shift is how much further apart it puts the six levels on each side of the gap, on average, than r²SCAN does.", "Tauc's line is fitted to the cells' mean r²SCAN spectrum of independent electrons, raised by HSE06's shift, where α is 100,000 to 400,000 cm⁻¹.", "The cells that have a spectrum have a mean density of 5.068 g/cm³."]}, "run_times": ["melt and quench on a learned NEP in LAMMPS, and an anneal on PET-MAD-S 1.6, 6 runs (100 atoms): 1,142 to 2,026 s each on 4 vCPUs (AMD EPYC).", "r²SCAN+rVV10 relaxation in our DFT code, 6 runs (100 atoms): 72 to 167 s each on 8 vCPUs (AMD EPYC, Intel Xeon).", "r²SCAN optical spectrum and HSE06 levels in our DFT code, 6 runs (100 atoms): 99 to 256 s each on 16 vCPUs (AMD EPYC, Intel Xeon)."]}